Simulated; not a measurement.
{"formula": "AgCu2PSe4", "space_group": "I-42m", "property": "spin–orbit splittings at the band edges", "method": {"name": "r²SCAN with spin–orbit coupling", "program": "dft", "known_error": "In our tests on 11 semiconductors with no atom heavier than tellurium, r²SCAN's split-off energies were typically 5% under the measured ones (in Carrier and Wei, arXiv:cond-mat/0403409), while its gaps are usually too narrow, and its spin splittings have had only one test against measurement (Sakano et al., arXiv:1205.3005)."}, "notes": ["The bands, and so the gap, were made self-consistent with spin–orbit coupling, with no atom moved.", "Coordinates of k are in the reciprocal axes of the conventional cell.", "The remaining notes are on the crystal's structure and ground state.", "r²SCAN puts Cu's and Ag's filled d levels too high, so such a compound's gap is typically 0.6 to 1.1 eV too narrow, and can close."], "caution": "Some of these results are doubtful; see the notes after them.", "structure": {"cell": {"a": 5.789, "c": 10.385}, "sites": [["Ag", "2a", 0, 0, 0], ["Cu", "4d", 0, 0.5, 0.25], ["P", "2b", 0, 0, 0.5], ["Se", "8i", 0.2215, 0.2215, 0.3693]], "relaxed_in": "r²SCAN", "starting_structure": "a calculated one from the Alexandria database"}, "values": {"r²SCAN_gap_without_the_coupling_eV": 0.53, "r²SCAN_gap_with_the_coupling_eV": 0.5, "valence_top_at": "near k = (0.02, 0, 0)", "conduction_bottom_at": "Γ", "valence_split_off_energy_eV": 0.13, "valence_spin_splitting_meV": 17, "valence_spin_splitting_coefficient_α_eV_Å": 0.37, "conduction_spin_splitting_meV": 0, "conduction_spin_splitting_coefficient_α_eV_Å": "under 0.05"}, "ground_state": {"method": "r²SCAN", "program": "dft", "energy_above_hull_meV_per_atom": 0, "magnetic_order": "none"}, "notes_on_the_results": {"notes": ["r²SCAN's gap with the coupling, 0.50 eV, is well under HSE06's with spin–orbit coupling, 1.22, which can make the spin splittings many times too large.", "Without the coupling, the valence edge at Γ has three levels within 129 meV. With it, the second pair of levels there lies 109 meV lower than the first, and the third 214 meV lower. That fits one threefold level which the crystal field has split, with a split-off energy of 130 meV, though the levels' orbitals weren't examined.", "Without the coupling, the conduction edge isn't a threefold level that lies clear of the other bands, so it gets no split-off energy.", "Spins at the valence edge: the band's two branches lie 17 meV apart. The edge lies 0.023 Å⁻¹ from Γ, where time reversal makes them meet, and 3.9 meV higher than the band there. Near Γ they part by 2αk, with a linear coefficient α of 0.37 eV Å across [0 0 1] and next to nothing along it. The spins turn the opposite way to k as k goes round the point, in Dresselhaus's pattern. Their component along any one axis makes up at most 50% of their squared length, with each direction of k weighted by its splitting squared.", "Spins at the conduction edge: the band's two branches lie within 1 meV of each other. Near Γ they have no splitting that is linear in k, or one with a coefficient under 0.05 eV Å."]}, "run_times": {"this_property": ["r²SCAN+SOC single point with band energies (8 atoms, 5×5×5 k-mesh, with a search for the band edges): 2.2 min on 16 vCPUs (AMD EPYC)."]}}